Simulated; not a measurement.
{"formula": "LaRhO3", "space_group": "Pnma", "property": "relaxed structure and ground state", "method": {"name": "rev-vdW-DF2", "program": "VASP 6.6.1", "in_general": "The crystal is relaxed with density functional theory in VASP, a plane-wave PAW code, using rev-vdW-DF2, a nonlocal van der Waals functional, with spin. DFT starts from a learned potential's guess (PET-MAD or PET-OMat) where that lies near the starting structure, and from the starting structure too where the guess goes far. A few collinear magnetic orders are tried wherever a moment survives, and the relaxation keeps the starting symmetry unless such an order lowers it. All this is at 0 K, for perfectly ordered crystals, without zero-point energy, spin–orbit coupling or a Hubbard U. VASP gives the energies, forces and stresses, and our own optimiser moves the atoms and the cell, with the stress corrected for the finite cutoff."}, "structure": {"cell": {"a": 5.809, "b": 7.889, "c": 5.478}, "sites": [["La", "4c", 0.0677, 0.25, 0.4812], ["Rh", "4a", 0, 0, 0], ["O", "4c", 0.4735, 0.25, 0.6008], ["O", "8d", 0.1987, 0.5503, 0.6907]], "relaxed_in": "rev-vdW-DF2", "starting_structure": "a measured one from the Crystallography Open Database", "before_relaxation": {"space_group": "Pnma", "cell": {"a": 5.7, "b": 7.897, "c": 5.524}, "sites": [["La", "4c", 0.057, 0.25, 0.486], ["Rh", "4a", 0, 0, 0], ["O", "4c", 0.4796, 0.25, 0.5918], ["O", "8d", 0.2022, 0.5475, 0.697]]}}, "values": {"volume_Å3_per_atom": 12.55, "density_g_per_cm3": 7.67, "formation_energy_eV_per_atom": -2.309, "band_gap_eV": 0.58, "least_direct_gap_eV": 0.58, "magnetic_order": "none"}, "measured": ["Measured at 294 K: a = 5.700 Å, b = 7.897 Å and c = 5.524 Å (Macquart et al., Crystal Growth & Design, 2006; COD 4511446). The relaxed volume is 1.0% larger. In the measured cell, the relaxed fractional coordinates put every atom within 0.07 Å of its measured place."], "notes_on_the_results": {"notes": ["Relaxed LaRhO₃: space group Pnma, 20 atoms in the primitive cell, 12.55 Å³ per atom, 7.67 g/cm³", "Neighbours: La has 8 O at 2.35 to 2.74 Å [1 more O at 3.23 Å]. Rh has 6 O (2 at 2.05, 2 at 2.08 and 2 at 2.09 Å) [RhO₆ octahedron]. O1 has 2 Rh at 2.05 Å (148° apart) and 2 La at 2.35 and 2.45 Å. O2 has 2 Rh at 2.08 and 2.09 Å (147° apart) and 3 La (1 at 2.40, 1 at 2.62 and 1 at 2.74 Å). The shortest La–Rh distance is 3.19 Å, La–La 3.85 Å and Rh–Rh 3.94 Å.", "Formation energy: −2.309 eV per atom, from double hcp La (space group P6_3/mmc), fcc Rh (space group Fm-3m) and O₂ molecules.", "Magnetism: no moments survive from a start with parallel spins.", "Band gap (rev-vdW-DF2): 0.58 eV, direct, at Γ. The conduction bands are as low at a point near k = (0, 0.3, 0), to within 0.01 eV. Here k is in the reciprocal axes of the conventional cell."]}, "run_times": {"this_calculation": ["VASP, rev-vdW-DF2 single point, 3 runs (20 atoms): from 95 s (24 k-points, spin-polarised, light settings) to 3.0 min (128 k-points) on 32 vCPUs, summing to 7.0 min.", "The learned potential PET-OMat, finite-difference Hessian to precondition DFT's relaxation (20 atoms): 14 s on 4 vCPUs (AMD EPYC).", "VASP, rev-vdW-DF2 relaxation (20 atoms, 36 k-points, 4 steps): 4.0 min on 32 vCPUs (AMD EPYC).", "VASP, rev-vdW-DF2 single point with band energies (20 atoms, 90 k-points, bands at 128 k-points): 11 min on 32 vCPUs (Intel Xeon).", "Together these used 12 vCPU-hours."]}}